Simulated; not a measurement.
{"formula": "In5Ga2Bi2", "space_group": "Cmce", "property": "relaxed structure and formation energy", "method": {"name": "r²SCAN+rVV10", "program": "dft"}, "notes": ["DFT took every step of the relaxation. No distortion of lower symmetry was looked for, except any that an order of spins or orbitals brings, so the crystal may be unstable against one.", "The values with spin–orbit coupling rest on a further run, with no atom moved. All the others leave it out.", "The hull is built from a list of measured and predicted phases of these elements, in the same method. Most of those were relaxed by a learned potential and then loosely by DFT, which in a few left the potential's cell as it was.", "Without spin–orbit coupling, which lowers free atoms of Tl, Pb, Bi and Po, the cohesive energy is too high.", "The states at the Fermi level are averaged over about 0.1 eV.", "A label such as In1 counts that element's sites, in the structure's order.", "The formation energy is relative to fcc In, α-Ga and rhombohedral Bi.", "Our list of phases has no other structure of this formula, so none was compared."], "values": {"formation_energy_eV_per_atom": 0.052, "energy_above_hull_meV_per_atom": 70, "cohesive_energy_eV_per_atom": 2.66, "band_gap_eV": 0.0, "states_at_fermi_level_per_eV_per_atom": 0.46, "unenhanced_sommerfeld_coefficient_mJ_per_K2_per_mol_of_atoms": 1.1, "density_g_per_cm3": 8.03, "volume_Å3_per_atom": 25.99, "magnetic_order": "none", "formation_energy_with_spin_orbit_eV_per_atom": 0.046, "band_gap_with_spin_orbit_eV": 0.0, "states_at_fermi_level_with_spin_orbit_per_eV_per_atom": 0.46, "dimensions_of_bonding": 3, "is_polar": false, "nearest_neighbours_Å": {"Ga–Ga": 2.62, "In–Ga": 2.95, "In–Bi": 3.16}, "neighbours": {"In1": "4 Ga (2 at 2.97 and 2 at 2.98 Å), 8 In (4 at 3.44 and 4 at 3.45 Å) and 2 Bi at 3.59 Å", "In2": "3 Ga (1 at 2.95, 1 at 3.07 and 1 at 3.08 Å), 3 Bi (1 at 3.16, 1 at 3.17 and 1 at 3.25 Å) and 2 In at 3.44 and 3.45 Å", "Ga": "1 Ga at 2.62 Å and 8 In at 2.95 to 3.08 Å", "Bi": "7 In at 3.16 to 3.59 Å"}, "shortest_distances_of_other_pairs_Å": {"Bi–Bi": 3.91}, "lowest_mixture_of_other_formulas": [{"formula": "InBi", "space_group": "F-43m", "share_of_atoms": 0.444, "formation_energy_eV_per_atom": -0.04, "structure_is_from": "the Materials Project"}, {"formula": "In", "share_of_atoms": 0.333}, {"formula": "Ga", "share_of_atoms": 0.222}], "energy_above_that_mixture_meV_per_atom": 70, "lower_form_from_a_second_start": {"space_group": "Cmce", "cell": {"a": 16.302, "b": 6.769, "c": 8.549}, "sites": [["In", "4a", 0, 0, 0], ["In", "16g", 0.126, 0.1659, 0.3034], ["Ga", "8f", 0, 0.1133, 0.6241], ["Bi", "8d", 0.217, 0, 0]]}}, "structure": {"cell": {"a": 16.583, "b": 7.518, "c": 7.504}, "sites": [["In", "4a", 0, 0, 0], ["In", "16g", 0.1238, 0.1777, 0.3237], ["Ga", "8f", 0, 0.123, 0.6233], ["Bi", "8d", 0.2164, 0, 0]], "relaxed_in": "r²SCAN+rVV10", "before_relaxation": {"source": "a calculated one from the Alexandria database", "space_group": "Cmce", "cell": {"a": 16.63, "b": 7.647, "c": 7.778}, "sites": [["In", "4a", 0, 0, 0], ["In", "16g", 0.1244, 0.1733, 0.3262], ["Ga", "8f", 0, 0.123, 0.6259], ["Bi", "8d", 0.2134, 0, 0]]}}, "notes_on_the_results": {"notes": ["Started from a learned potential's guess instead, DFT relaxes the crystal into another form, with space group Cmce and 26.20 Å³ per atom, which is 5 meV per atom lower.", "Neighbours in that form: In1 has 4 Ga (2 at 2.82 and 2 at 3.30 Å, the nearest two 180° apart), 8 In at 3.49 Å and 2 Bi at 3.54 Å. In2 has 3 Ga (1 at 2.86, 1 at 2.97 and 1 at 3.44 Å), 3 Bi (1 at 3.18, 1 at 3.19 and 1 at 3.26 Å) and 4 In (2 at 3.49 and 2 at 3.51 Å). Ga has 1 Ga at 2.62 Å and 8 In at 2.82 to 3.44 Å. Bi has 7 In at 3.18 to 3.54 Å and 2 Bi at 3.55 Å.", "The other values and the later notes are of the crystal, and not of that form.", "The InBi in the mixture lies 13 meV per atom below a measured form, which is in space group P4/nmm (COD 9008957).", "No lower state came from starting with parallel or opposed spins."], "on_the_method": {"known_error": "On compounds with a large volume per atom in our tests, it missed measured formation enthalpies by 0.06 eV per atom and volumes by 1.7% on average. Its competing phases and elements may have used any of our builds. Put on one zero, their energies agreed within 0.13 meV per atom in nine of ten, but about one magnetic run in fifty ended in another state."}}, "run_times": {"relaxation_and_ground_state": ["The learned potential PET-MAD, first guess at the structure, which DFT may not use (18 atoms): 19 s on 4 vCPUs (AMD EPYC).", "r²SCAN+rVV10 single point, 2 runs (18 atoms, spin-polarised): 33 s (24 k-points) and 33 s (3×3×3 k-mesh) on 4 vCPUs (Intel Xeon).", "r²SCAN+rVV10 single point, 20 runs: from 10 s (18 atoms, 80 k-points, light settings) to 58 s (36 atoms, 48 k-points, spin-polarised, light settings) on 16 vCPUs (Intel Xeon), summing to 8.4 min.", "r²SCAN+rVV10 relaxation, 6 runs (18 atoms): from 9 s (36 k-points, 2 steps) to 69 s (200 k-points, 7 steps) on 16 vCPUs (Intel Xeon), summing to 3.6 min.", "r²SCAN+rVV10 single point with band energies (18 atoms, 120 k-points, bands at 114 k-points): 35 s on 16 vCPUs (AMD EPYC).", "r²SCAN+rVV10 single point with density of states (18 atoms, 48 k-points, 384-point k-mesh for the density of states): 23 s on 16 vCPUs (Intel Xeon).", "r²SCAN+rVV10+SOC single point with density of states (18 atoms, 48 k-points, 384-point k-mesh for the density of states): 78 s on 16 vCPUs (Intel Xeon).", "Together these used 3.9 vCPU-hours."]}}